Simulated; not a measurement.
{"formula": "Sn(SeO3)2", "space_group": "P2_1/c", "property": "point defect", "of": {"defect": "Al on Sn's site"}, "method": {"name": "HSE06 supercell at one k-point, with the atoms held where r²SCAN left them after a search in PBEsol, and corrected for its size", "program": "VASP 6.6.1, with our DFT code for the band gap and the permittivities, and pydefect 0.10.1 for the correction", "known_error": "Only two deep acceptors' levels were checked, which were 0.06 and 0.13 eV deeper than measured; it binds localised holes less deeply than our study in r²SCAN, by up to 2 eV in the widest gaps."}, "notes": ["Charges from +1 to −1 were calculated, in a supercell of 54 atoms whose images lie 9.6 Å apart. There, at one mean-value k-point, away from Γ, VASP relaxed nine defect structures with PBEsol, and then, with r²SCAN, the best at each charge that the defect held. A relaxation stops, often at its first step in the second functional, once it is predicted to gain under 4 meV more in the first or 8 meV in the second, and that gain is counted. One that runs out of steps may have up to 50 meV left. The size correction (after Kumagai and Oba) uses a static permittivity of 5.3 to 12.5 by axis.", "Only the nearest neighbours are listed, so longer bonds may be left out.", "The remaining notes are on the crystal's structure and ground state.", "The gap in r²SCAN is typically 20 to 30% too narrow, by our tests."], "caution": "Some of these results are doubtful; see the notes after them.", "structure": {"cell": {"a": 4.811, "b": 8.594, "c": 7.036, "beta": 111.43}, "sites": [["Sn", "2a", 0, 0, 0], ["Se", "4e", 0.3616, 0.1509, 0.6883], ["O", "4e", 0.0827, 0.0646, 0.7433], ["O", "4e", 0.2782, 0.1567, 0.1984], ["O", "4e", 0.3493, 0.6538, 0.5794]], "relaxed_in": "r²SCAN", "starting_structure": "a calculated one from the Materials Project"}, "values": {"host_band_gap_eV": 4.95, "stable_charges": [0, -1], "further_charges_may_be_stable": true, "transition_levels": [{"charges": "0/-1", "above_valence_band_eV": 0.61, "below_conduction_band_eV": 4.34}]}, "ground_state": {"method": "r²SCAN", "program": "our DFT code", "energy_above_hull_meV_per_atom": 0, "magnetic_order": "none"}, "notes_on_the_results": {"notes": ["VASP then ran HSE06 on two of the defect's structures and on the perfect cell, with the atoms held. Those are the states that were stable in r²SCAN or might become so, and the hybrid hasn't tested any other charge. The valence-band top is the perfect cell's highest level, moved by r²SCAN's step from its k-point to the true top, and the gap of 5.0 eV is HSE06's by our DFT code. These values leave out spin–orbit coupling, which hardly changes the ground state's gap.", "As the Fermi level rises through the gap, the defect's charge goes from 0 to −1. (0/−1) lies 0.61 eV above the valence-band top and 4.34 eV below the conduction-band bottom. No positive state was found to be stable in the gap (but no starting structure put a second hole into the first one's distortion).", "Counting from the valence-band top, the study from r²SCAN's energies, in the same gap, has (0/−1) at 1.20 eV. That study's energy at a charge of 0 isn't plain r²SCAN's, whose self-interaction tends to spread a carrier. The trapped hole's energy is taken from its orbital, as calculated in the same structure without that carrier.", "At a charge of −1, it has 6 O at 1.89 to 1.92 Å, where Sn had 6 O at 2.05 Å. At a charge of 0, with one unpaired electron and 78% of the atoms' spin on two O, it has 6 O at 1.85 to 1.95 Å, where Sn had 6 O at 2.05 Å.", "With self-interaction taken out, the study in r²SCAN traps a hole 1.20 eV from the valence-band top, at a charge of 0. Methods can differ by half an eV or more on such a carrier, even on one structure.", "HSE06 often makes so wide a gap too narrow, by a few tenths of an eV or, in the widest, by over 2 eV, so levels may lie further from one edge or both than is given, and one just inside the true gap may be missed.", "Another form of this crystal is 3 meV per atom lower, so this one may be unstable to a distortion that this supercell can't hold."]}, "run_times": {"this_property": ["Our DFT code, r²SCAN single point (18 atoms, 40 k-points): 13 s on 4 vCPUs (AMD EPYC).", "Our DFT code, HSE06 single point with band energies (18 atoms, 24 k-points, bands at 2 k-points): 61 s on 16 vCPUs (AMD EPYC).", "Our DFT code, r²SCAN single point with band energies (18 atoms, 72 k-points, bands at 4 k-points): 25 s on 4 vCPUs (AMD EPYC).", "Our DFT code, r²SCAN DFPT Γ-point phonons, permittivity and Born charges with their ground state (18 atoms, 40 k-points, further k-points of its own for the field's response): 45 s on 16 vCPUs (AMD EPYC).", "pydefect, finite-size charge corrections, 17 runs: 2 to 3 s each on 4 vCPUs, summing to 35 s.", "Its runs, timed or not, include those on the perfect crystal, and the semilocal search for the defect's structures."]}}